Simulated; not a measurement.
{"formula": "Ni5(SeO3)4Br2", "space_group": "P-1", "property": "relaxed structure and formation energy", "method": {"name": "r²SCAN+U (U = 2.4 eV on Ni)", "program": "dft", "known_error": "On oxides and halides with a U in our tests, it missed measured formation enthalpies by 0.03 eV per atom and volumes by 1% on average. Its competing phases and elements may have used any of our builds. Put on one zero, their energies agreed within 0.13 meV per atom in nine of ten, but about one magnetic run in fifty ended in another state."}, "notes": ["A learned potential took the relaxation's first steps, and DFT finished it. No distortion of lower symmetry was looked for, except any that an order of spins or orbitals brings, so the crystal may be unstable against one.", "The hull is built from a list of measured and predicted phases of these elements, in the same method. Most of those were relaxed by a learned potential and then loosely by DFT, which in a few left the potential's cell as it was.", "The energies of the metals with a U, and of O₂, F₂ and Cl₂, each have a shift that is fitted to measured formation enthalpies.", "A label such as Ni1 counts that element's sites, in the structure's order.", "Our list of phases has no other structure of this formula, so none was compared.", "Its gap is called direct or indirect in the zone of the magnetic cell, which is twice as large as the crystal's primitive cell and folds its bands.", "In our tests on oxides of divalent Mn or Ni, the gap in r²SCAN with a U was mostly too narrow, by up to 1.8 eV.", "r²SCAN+U can choose the wrong magnetic order, or give one to a crystal that really has none."], "caution": "Some of these results are doubtful; see the notes after them.", "structure": {"cell": {"a": 6.451, "b": 7.652, "c": 7.696, "alpha": 68.07, "beta": 74.02, "gamma": 81.64}, "sites": [["Ni", "1a", 0, 0, 0], ["Ni", "2i", 0.1314, 0.6913, 0.4173], ["Ni", "2i", 0.3232, 0.8748, 0.6474], ["Se", "2i", 0.206, 0.1652, 0.23], ["Se", "2i", 0.3401, 0.3058, 0.6888], ["Br", "2i", 0.2014, 0.6649, 0.0228], ["O", "2i", 0.0413, 0.7991, 0.63], ["O", "2i", 0.1633, 0.4049, 0.5438], ["O", "2i", 0.1598, 0.9596, 0.2097], ["O", "2i", 0.2657, 0.0775, 0.7826], ["O", "2i", 0.3595, 0.0934, 0.3934], ["O", "2i", 0.4223, 0.7006, 0.4773]], "relaxed_in": "r²SCAN+U (U = 2.4 eV on Ni)", "before_relaxation": {"source": "a measured one from the Crystallography Open Database", "space_group": "P-1", "cell": {"a": 6.43, "b": 7.632, "c": 7.658, "alpha": 68.02, "beta": 74.18, "gamma": 81.46}, "sites": [["Ni", "1a", 0, 0, 0], ["Ni", "2i", 0.1317, 0.6913, 0.4156], ["Ni", "2i", 0.3239, 0.8738, 0.648], ["Se", "2i", 0.2047, 0.1672, 0.2295], ["Se", "2i", 0.3399, 0.3055, 0.69], ["Br", "2i", 0.2066, 0.663, 0.0264], ["O", "2i", 0.0431, 0.7964, 0.6309], ["O", "2i", 0.1618, 0.4047, 0.5454], ["O", "2i", 0.1618, 0.9613, 0.2084], ["O", "2i", 0.2674, 0.076, 0.7852], ["O", "2i", 0.3594, 0.0939, 0.3928], ["O", "2i", 0.4217, 0.6997, 0.4763]]}}, "values": {"formation_energy_eV_per_atom": -1.036, "energy_above_hull_meV_per_atom": 0, "band_gap_eV": 3.27, "gap_is_direct": false, "least_direct_gap_eV": 3.33, "density_g_per_cm3": 4.72, "volume_Å3_per_atom": 14.71, "magnetic_order": "antiferromagnetic", "kind_of_order_is_decided_in_this_method": true, "net_moment_μB_per_formula_unit": 0.0, "dimensions_of_bonding": 3, "is_polar": false, "nearest_neighbours_Å": {"Se–O": 1.7, "Ni–O": 2.01, "Ni–Br": 2.67}, "neighbours": {"Ni1": "4 O (2 at 2.02 and 2 at 2.05 Å) and 2 Br at 2.67 Å [NiO₄Br₂ octahedron, angles 79 to 101°]", "Ni2": "5 O (1 at 2.01, 2 at 2.04 and 2 at 2.07 Å) and 1 Br at 3.02 Å", "Ni3": "5 O at 2.02 to 2.12 Å and 1 Br at 2.68 Å [NiO₅Br octahedron, angles 76 to 111°]", "Se1 and Se2": "3 O at 1.70 to 1.71 Å [SeO₃ trigonal pyramid]", "Br": "3 Ni (1 at 2.67, 1 at 2.68 and 1 at 3.02 Å, the nearest two 76° apart)", "O1, O2, O3, O4, O5 and O6": "1 Se at 1.70 to 1.71 Å and 2 Ni at 2.01 to 2.12 Å"}, "shortest_distances_of_other_pairs_Å": {"Ni–Ni": 3.03, "Ni–Se": 3.15}, "lowest_mixture_of_other_formulas": [{"formula": "NiSeO3", "space_group": "C2/c", "share_of_atoms": 0.87, "formation_energy_eV_per_atom": -1.089, "structure_is_from": "the Materials Project"}, {"formula": "NiBr2", "space_group": "R-3m", "share_of_atoms": 0.13, "formation_energy_eV_per_atom": -0.68, "structure_is_from": "the Materials Project"}], "energy_above_that_mixture_meV_per_atom": 0}, "measured": ["Measured at an unlisted temperature: a = 6.430 Å, b = 7.632 Å, c = 7.658 Å, α = 68.02°, β = 74.18° and γ = 81.46° (Jiang and Mao, Inorganic Chemistry, 2006; COD 4332431). The relaxed volume is 1.1% larger. In the measured cell, the relaxed fractional coordinates put every atom within 0.05 Å of its measured place.", "Measured: volume 14.56 Å³/atom (293 K, diffraction)."], "notes_on_the_results": {"notes": ["Through its 2 Br and 4 O, Ni1 shares edges with 4 Ni, and corners with 4 Se. Through their 1 Br and 5 O, Ni2 and Ni3 each share edges with 3 Ni, and corners with 1 Ni (Ni–Br–Ni 141°) and 5 Se. Through its 3 O, each Se shares corners with 6 Ni.", "The formation energy is relative to Ni's fitted energy, trigonal Se, solid Br₂ and O₂'s fitted energy.", "The relaxed crystal is itself among the listed phases, and the Materials Project or the COD lists a sample in its space group.", "Occupations of the d shells' natural orbitals, out of 1 for each spin, with U = 2.4 eV on Ni: Ni1, majority 1.00 × 3, 0.99 × 2 and minority 1.00, 0.99 × 2, 0.15 × 2; Ni2, majority 1.00 × 3, 0.99 × 2 and minority 1.00 × 2, 0.99, 0.14, 0.11; Ni3, majority 1.00 × 3, 0.99 × 2 and minority 1.00 × 2, 0.99, 0.14, 0.13.", "The electrons with a U may settle in several states, and this is the lowest that a search found in this cell."]}, "run_times": {"relaxation_and_ground_state": ["The learned potential PET-OMat, first guess at the structure, which DFT may not use (23 atoms): 12 s on 4 vCPUs (AMD EPYC).", "r²SCAN+U single point, 6 runs (spin-polarised): from 14 s (46 atoms, 12 k-points, light settings) to 2.1 min (23 atoms, 36 k-points) on 16 vCPUs, summing to 4.7 min.", "r²SCAN+U single point, 3 runs (spin-polarised): from 25 s to 4.2 min (both of those: 46 atoms, 12 k-points, light settings) on 4 vCPUs (Intel Xeon), summing to 6.0 min.", "r²SCAN+U single point (23 atoms, 144 k-points, spin-polarised): 4 s on one H100 GPU.", "r²SCAN+U search for the lowest filling of the orbitals, 2 runs (spin-polarised, light settings): 36 s (46 atoms, 6 k-points) and 3.6 min (23 atoms, 8 k-points) on 4 vCPUs (Intel Xeon).", "r²SCAN+U relaxation (23 atoms, 36 k-points, spin-polarised, 6 steps): 76 s on 4 vCPUs (AMD EPYC 9R14).", "r²SCAN+U single point (23 atoms, 36 k-points, light settings): 21 s on 4 vCPUs (AMD EPYC).", "r²SCAN+U single point, 46 runs (spin-polarised): from 9 s (23 atoms, 36 k-points, light settings) to 58 s (46 atoms, 72 k-points) on 16 vCPUs (AMD EPYC), summing to 13 min.", "r²SCAN+U single point with band energies, 2 runs (46 atoms, 72 k-points, spin-polarised): 1.7 min (bands at 30 k-points) and 3.0 min (bands at 77 k-points) on 16 vCPUs (Intel Xeon).", "r²SCAN+U single point with band energies (46 atoms, 72 k-points, bands at 74 k-points, spin-polarised): 6 s on one H100 GPU.", "Together these used 6.8 vCPU-hours and 11 s of an H100."]}}